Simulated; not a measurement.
{"material": "amorphous As₄₄Ge₂₆Te₂₁Se₉", "family": "selector and phase-change alloys", "design": {"base": "As", "second": "Ge", "second_percent": 26, "third": "Te", "third_percent": 21, "fourth": "Se", "fourth_percent": 9}, "nominal_atomic_percent": {"As": 44.0, "Ge": 26.0, "Se": 9.0, "Te": 21.0}, "method": "One cell of this glass, which learned potentials quenched from the melt and DFT then relaxed. One cell's values scatter about the glass's. The melts were cooled under a load, which was chosen to bring six trial glasses near their measured densities. So fast a quench leaves more disorder than a real glass has, and the composition may really crystallise or unmix. VASP then calculated the cells in r²SCAN+rVV10 at one k-point, without spin. A cell counts as relaxed if no force is over 0.15 eV/Å. A learned potential proposes how the ions follow a strain or a field, and directions in which it slides are pinned. That can leave one cell's modulus a fifth too high. The moduli are Voigt's averages, an upper bound. Neighbours are counted within 0.4 Å of the sum of their covalent radii but not across four-membered rings, and their means are over the atoms. The mean bond length averages each kind of bond's median. The formation energy is from the elements' crystals and molecules, whose runs had their own cutoff and k-meshes, with no correction. The electrons' responses are plain r²SCAN's. The spectrum is of independent electrons on a finer mesh, with the empty bands raised by HSE06's shift. Tauc's line is fitted where α is 100,000 to 400,000 per cm. The index is at 1550 nm, from that spectrum alone. The index leaves out the defects' absorption, below the Tauc gap or under 0.25 eV in r²SCAN. A nearly gapless cell's index can be a fifth from the others'.", "check_against_measurements": {"summary": "Against measurements on chalcogenide films and glasses, this method's mean error, and its root-mean-square error in a change, were: density 3% low and 4% (32 cases, and 1 with no value); Young's modulus 14% low and 20% (32 cases); index 7% high and 11% (18 cases); dielectric constant κ 4% high and 24% (8 cases, and 2 with no value); Tauc gap 22% low and 29% (27 cases). Over amorphous materials of all sorts, they were 1% high and 2% for 50 bond lengths, and 1% high and 13% for 53 coordination numbers. Between like materials the Tauc gap did no better than predicting no change. There were too few cases to judge dielectric constant κ. No formation energy or thermal conductivity was compared.", "properties": {"density": {"bar": "met", "least_change_taken_as_resolved": "10%"}, "Young's modulus": {"bar": "missed, with an error in a change of 20%, against a bar of 13% and 44% for predicting no change", "least_change_taken_as_resolved": "22%"}, "refractive index": {"bar": "missed, with an error in a change of 11%, against a bar of 3.5% and 22% for predicting no change", "least_change_taken_as_resolved": "13%"}, "mean bond length": {"bar": "missed, with an error in a change of 2.7% among films, against a bar of 2% and 22% for predicting no change", "least_change_taken_as_resolved": "4%"}, "mean coordination number": {"bar": "missed, with an error in a change of 13% (15% among films), against a bar of 10% and 69% for predicting no change", "least_change_taken_as_resolved": "17%"}}, "failed": {"Tauc gap, between like materials": "an error in a change of 29%, against a bar of 9% and 24% for predicting no change"}}, "atoms_in_the_cell": {"As": 44, "Ge": 26, "Se": 9, "Te": 21}, "density_g_per_cm3": 4.991, "youngs_modulus_gpa": 25.873, "mean_coordination": 3.0, "mean_bond_length_angstrom": 2.524, "formation_energy_ev_per_atom": 0.07, "static_dielectric_constant": 19.881, "refractive_index": 4.248, "tauc_gap_ev": 0.554, "bulk_modulus_gpa": 19.917, "shear_modulus_gpa": 10.079, "electronic_dielectric_constant": 13.758, "hse06_gap_between_levels_at_gamma_ev": 0.614, "failures": [], "structure_from_the_learned_potential": {"cubic_cell_side_angstrom": 14.169, "positions_angstrom": {"As": [[10.324, 8.404, 10.956], [13.126, 2.292, 10.871], [9.785, 2.311, 7.69], [11.424, 7.058, 0.743], [8.234, 8.544, 1.588], [1.257, 2.761, 11.564], [2.575, 1.554, 6.062], [1.985, 9.691, 6.431], [6.037, 1.982, 7.359], [4.398, 12.866, 11.527], [4.554, 1.173, 11.176], [13.408, 13.21, 1.789], [2.362, 8.092, 0.625], [13.217, 0.089, 9.766], [2.063, 6.186, 4.832], [9.939, 7.098, 2.723], [13.41, 0.403, 13.86], [2.143, 1.31, 2.061], [4.6, 10.8, 1.528], [9.739, 10.572, 1.415], [0.789, 7.091, 7.496], [9.098, 1.023, 4.405], [13.645, 8.724, 8.823], [1.439, 13.597, 9.371], [5.376, 2.444, 0.659], [2.508, 11.58, 2.626], [13.485, 10.928, 0.903], [11.449, 1.036, 3.7], [13.563, 9.636, 3.073], [3.694, 0.678, 0.238], [9.059, 3.254, 5.512], [10.965, 0.782, 14.133], [7.007, 11.444, 8.698], [3.243, 10.122, 13.677], [10.959, 13.442, 1.992], [1.587, 11.752, 0.334], [12.369, 9.186, 6.726], [10.316, 10.952, 4.945], [3.185, 8.398, 4.667], [13.27, 7.115, 5.67], [2.53, 1.638, 9.729], [4.68, 12.456, 9.044], [8.438, 11.421, 3.376], [11.048, 5.155, 8.8]], "Ge": [[3.285, 5.323, 2.875], [2.2, 3.682, 1.355], [3.884, 5.046, 6.16], [6.841, 1.79, 12.879], [5.843, 0.439, 9.236], [1.861, 9.197, 2.774], [9.137, 9.681, 6.727], [10.013, 6.542, 12.854], [10.943, 9.317, 3.183], [11.271, 6.026, 6.531], [5.12, 13.202, 1.366], [12.945, 13.02, 11.934], [8.473, 3.563, 13.75], [3.87, 3.16, 7.934], [1.604, 13.533, 6.842], [6.416, 9.591, 10.217], [11.799, 9.72, 12.66], [3.772, 1.494, 3.895], [1.509, 5.341, 10.997], [6.781, 12.598, 12.031], [11.872, 4.614, 0.797], [10.983, 2.477, 1.759], [12.102, 7.136, 9.884], [5.302, 6.879, 9.018], [12.977, 3.66, 8.839], [14.02, 10.427, 5.411]], "Se": [[10.732, 4.07, 12.791], [8.752, 3.291, 1.97], [7.126, 9.394, 3.578], [7.488, 7.527, 9.724], [0.913, 4.837, 8.541], [7.167, 10.277, 12.399], [13.371, 6.309, 11.691], [5.433, 6.776, 6.64], [6.74, 10.18, 6.675]], "Te": [[3.442, 11.856, 5.999], [4.626, 7.178, 1.635], [14.124, 10.752, 11.512], [0.522, 2.867, 5.07], [10.539, 12.082, 12.208], [4.642, 4.645, 10.119], [0.207, 4.564, 14.158], [5.704, 13.944, 3.817], [5.169, 3.841, 4.036], [11.316, 4.259, 4.647], [7.494, 13.657, 0.184], [3.895, 8.84, 10.017], [3.82, 4.053, 13.531], [8.98, 7.149, 6.106], [9.237, 14.031, 6.813], [10.123, 10.542, 8.958], [12.987, 1.816, 6.985], [13.484, 12.912, 5.792], [7.628, 3.416, 8.855], [7.481, 5.93, 13.364], [8.186, 14.076, 10.374]]}}, "structure_relaxed_by_dft": {"cubic_cell_side_angstrom": 14.183, "positions_angstrom": {"As": [[10.342, 8.481, 10.895], [12.987, 2.165, 10.87], [9.692, 2.264, 7.654], [11.385, 7.039, 0.779], [8.311, 8.494, 1.631], [1.049, 2.647, 11.723], [2.509, 1.626, 6.06], [2.124, 9.705, 6.409], [5.888, 1.974, 7.324], [4.406, 12.769, 11.559], [4.449, 1.075, 11.211], [13.494, 13.194, 1.822], [2.516, 8.17, 0.545], [13.117, 14.156, 9.743], [2.251, 6.271, 4.723], [10.0, 7.075, 2.825], [13.405, 0.369, 13.894], [2.147, 1.506, 1.995], [4.702, 10.984, 1.408], [9.785, 10.558, 1.431], [0.821, 6.975, 7.483], [9.056, 0.955, 4.292], [13.699, 8.622, 8.797], [1.326, 13.542, 9.487], [5.36, 2.696, 0.479], [2.592, 11.644, 2.579], [13.579, 10.906, 0.938], [11.448, 1.003, 3.718], [13.7, 9.514, 3.057], [3.711, 0.887, 0.163], [8.996, 3.185, 5.453], [10.921, 0.546, 14.168], [6.982, 11.427, 8.729], [3.342, 10.235, 13.596], [11.039, 13.329, 2.078], [1.638, 11.791, 0.317], [12.499, 9.059, 6.663], [10.345, 10.927, 5.0], [3.384, 8.473, 4.628], [13.342, 6.924, 5.639], [2.354, 1.554, 9.908], [4.635, 12.371, 9.04], [8.485, 11.446, 3.391], [11.049, 5.096, 8.821]], "Ge": [[3.483, 5.353, 2.804], [2.214, 3.862, 1.275], [3.957, 5.067, 6.168], [6.822, 1.934, 12.695], [5.735, 0.407, 9.199], [2.036, 9.241, 2.728], [9.178, 9.623, 6.78], [10.063, 6.54, 12.813], [10.965, 9.321, 3.232], [11.301, 5.916, 6.537], [5.144, 13.406, 1.275], [12.943, 12.99, 11.956], [8.522, 3.565, 13.687], [3.678, 3.151, 7.933], [1.53, 13.592, 6.904], [6.429, 9.607, 10.332], [11.786, 9.664, 12.683], [3.758, 1.606, 3.877], [1.406, 5.238, 11.145], [6.8, 12.65, 12.069], [11.853, 4.584, 0.892], [10.968, 2.374, 1.694], [12.11, 7.1, 9.921], [5.286, 6.898, 9.098], [12.976, 3.595, 8.877], [14.149, 10.375, 5.365]], "Se": [[10.814, 4.075, 12.784], [8.753, 3.284, 1.913], [7.103, 9.445, 3.507], [7.486, 7.561, 9.758], [0.905, 4.779, 8.665], [7.245, 10.335, 12.497], [13.34, 6.308, 11.789], [5.338, 6.932, 6.713], [6.798, 10.124, 6.698]], "Te": [[3.447, 11.955, 6.007], [4.785, 7.175, 1.458], [14.109, 10.704, 11.544], [0.441, 2.923, 5.069], [10.54, 12.068, 12.215], [4.607, 4.66, 10.147], [0.144, 5.403, 1.118], [5.656, 14.019, 3.771], [5.291, 3.848, 4.031], [11.268, 4.2, 4.581], [7.51, 13.889, 0.118], [3.91, 8.807, 10.231], [3.683, 4.187, 13.312], [9.008, 7.082, 6.14], [9.161, 14.013, 6.718], [10.261, 10.567, 8.943], [12.988, 1.779, 6.982], [13.435, 12.808, 5.846], [7.524, 3.416, 8.748], [7.504, 5.926, 13.273], [8.139, 14.086, 10.313]]}}, "run_times": ["melt and quench on a learned NEP in LAMMPS, and an anneal on PET-MAD-S 1.6, 6 runs (100 atoms): 878 to 1,675 s each on 4 vCPUs (AMD EPYC, Intel Xeon).", "r²SCAN+rVV10 relaxation in VASP, 6 runs (100 atoms): 487 to 1,900 s each on 16 vCPUs (AMD EPYC, Intel Xeon).", "r²SCAN response to a field in VASP, 3 runs (100 atoms): 2,538 to 4,106 s each on 16 vCPUs (AMD EPYC).", "r²SCAN+rVV10 force constants in VASP, 3 runs (100 atoms): 570 to 620 s each on 16 vCPUs (AMD EPYC).", "r²SCAN+rVV10 elastic constants in VASP, 6 runs (100 atoms): 1,018 to 1,243 s each on 16 vCPUs (AMD EPYC, Intel Xeon).", "HSE06 levels in VASP, 4 runs (100 atoms): 140 to 220 s each on 16 vCPUs (AMD EPYC).", "r²SCAN optical spectrum in VASP, 4 runs (100 atoms): 461 to 1,044 s each on 16 vCPUs (AMD EPYC, Intel Xeon).", "r²SCAN response to a field in VASP, with no result: 136 s on 16 vCPUs (AMD EPYC)."]}